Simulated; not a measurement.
{"material": "amorphous Co₇₄B₂₀P₆", "nominal_atomic_percent": {"B": 20.0, "Co": 74.0, "P": 6.0}, "how_its_cells_were_made": "The learned potential PET-OMat-S 1.0 cooled 4 melts of about 100 atoms (starting temperature 2300 to 2500 K) at 64 to 69 K/ps, with its pressure corrected to DFT's, to 45% of their starting temperature, and then to 300 K in a few ps. VASP, in r²SCAN at one k-point, with collinear spin from a ferromagnetic start, then relaxed each glass's atoms and volume at 0 K. So fast a quench leaves more disorder than a real glass has, and the composition may really crystallise or unmix.", "cell": "Number 2 of 4. One cell's values scatter about the glass's.", "atoms_in_the_cell": {"B": 20, "Co": 74, "P": 6}, "structure": {"method": "A learned potential's quench, relaxed in r²SCAN by VASP.", "cubic_cell_side_angstrom": 9.915, "positions_angstrom": {"B": [[2.87, 1.29, 1.41], [3.66, 4.42, 9.67], [7.56, 1.57, 8.83], [4.31, 2.1, 4.21], [4.1, 4.05, 4.13], [7.59, 8.21, 7.04], [5.83, 2.84, 1.42], [2.94, 1.58, 7.02], [3.95, 8.87, 6.88], [0.93, 8.05, 6.46], [4.18, 0.55, 0.23], [0.43, 1.12, 8.53], [9.22, 1.97, 1.74], [2.87, 4.42, 7.0], [9.82, 1.39, 6.79], [5.5, 5.96, 6.01], [0.76, 0.46, 3.69], [7.25, 2.96, 5.22], [3.08, 7.0, 4.23], [5.37, 9.29, 1.62]], "Co": [[3.19, 6.71, 2.24], [8.22, 3.16, 3.35], [4.38, 0.49, 8.07], [8.14, 6.59, 1.3], [7.21, 1.27, 2.31], [2.99, 3.07, 5.51], [1.46, 1.29, 5.38], [2.43, 8.8, 5.11], [1.41, 8.44, 2.93], [4.57, 5.28, 7.76], [5.2, 8.67, 9.7], [9.08, 2.78, 8.45], [1.84, 7.18, 0.46], [7.27, 4.99, 4.73], [2.17, 4.9, 3.65], [3.96, 0.65, 5.56], [8.86, 3.62, 6.21], [4.83, 1.11, 2.41], [6.01, 9.46, 6.35], [7.16, 5.53, 7.12], [1.12, 5.08, 6.31], [6.87, 4.74, 1.95], [5.64, 7.45, 7.68], [8.89, 0.66, 0.16], [0.62, 6.25, 2.31], [4.14, 8.62, 3.32], [0.13, 5.68, 0.0], [9.57, 5.06, 4.11], [9.39, 4.25, 1.69], [7.37, 8.88, 1.0], [2.78, 7.09, 6.99], [3.1, 8.4, 8.8], [3.11, 9.11, 1.27], [1.4, 2.75, 7.49], [7.94, 4.86, 9.46], [5.58, 7.18, 1.72], [7.07, 9.52, 8.52], [3.56, 5.48, 5.5], [4.58, 7.73, 5.4], [5.66, 4.28, 9.76], [1.86, 9.77, 7.22], [9.67, 8.26, 1.14], [4.02, 2.63, 0.54], [1.11, 6.87, 4.76], [0.98, 9.21, 9.43], [4.07, 6.44, 9.83], [2.73, 0.62, 3.39], [5.12, 5.83, 3.82], [6.72, 3.26, 7.94], [4.39, 4.71, 1.86], [6.05, 1.13, 0.18], [9.34, 9.32, 7.61], [8.23, 7.36, 8.78], [6.89, 7.36, 5.34], [5.77, 3.28, 3.41], [8.96, 7.55, 3.63], [2.07, 4.6, 1.16], [6.49, 8.98, 3.36], [7.75, 1.33, 6.78], [0.01, 9.18, 5.15], [8.96, 9.81, 2.81], [6.26, 1.3, 4.64], [9.01, 1.51, 4.79], [0.71, 7.18, 8.23], [2.11, 5.11, 8.67], [2.38, 1.16, 9.3], [1.01, 0.57, 1.55], [7.74, 2.84, 0.6], [0.78, 2.52, 3.03], [3.91, 3.02, 8.05], [9.1, 6.95, 6.26], [0.79, 2.75, 0.29], [3.14, 2.9, 2.76], [5.41, 3.81, 5.88]], "P": [[6.33, 6.48, 9.64], [5.57, 1.74, 6.82], [7.06, 6.66, 3.21], [7.81, 9.52, 5.04], [9.39, 5.19, 7.76], [0.78, 3.33, 5.03]]}}, "density": {"method": "The volume that VASP's r²SCAN gave after the learned potential's quench.", "known_error": "Against 31 measured amorphous metals it was 3% high on average, and its root-mean-square error in a change was 9%.", "g_per_cm3": 8.11}}